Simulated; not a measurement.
{"formula": "ZnTa2O6", "space_group": "P4_2/mnm", "property": "point defect", "of": {"defect": "Zn on Ta's site"}, "method": {"name": "r²SCAN supercell at one k-point, searched from several starting structures in PBEsol, corrected for its size, and set against HSE06's band edges", "program": "VASP 6.6.1, with our DFT code for the band edges and the permittivity, and pydefect 0.10.1 for the correction", "known_error": "This sort of defect wasn't checked systematically, but donors' levels deeper than 0.1 eV were 0.4 eV from measured ones on average, and anion vacancies' 0.6 eV; formation energies were 0.5 eV off for Schottky and Frenkel pairs, nearly all in halides, and a like calculation of neutral oxygen vacancies was 0.8 eV off."}, "notes": ["Charges from +1 to −3 were calculated, in a supercell of 72 atoms whose images lie 9.5 Å apart. There, at one mean-value k-point, away from Γ, VASP relaxed 14 defect structures with PBEsol, and then, with r²SCAN, the best at each charge that the defect held. A relaxation stops, often at its first step in the second functional, once it is predicted to gain under 4 meV more in the first or 8 meV in the second, and that gain is counted. One that runs out of steps may have up to 50 meV left. The size correction (after Kumagai and Oba) uses a static permittivity of 38 to 40 by axis.", "Only the nearest neighbours are listed, so longer bonds may be left out. In such a compound of Ta, HSE06's gap may be too wide as well as too narrow, and the levels' depths err with it. The edges' error also passes into the formation energies of charged states, and of those with a shallow or localised carrier.", "The remaining notes are on the crystal's structure and ground state.", "In a wide-gap oxide of Ti, V, Nb, Ta, Mo or W, the gap in r²SCAN is typically 0 to 15% below the measured edge of absorption, by our tests."], "caution": "Some of these results are doubtful; see the notes after them.", "values": {"host_band_gap_eV": 4.47, "stable_charges": null, "transition_levels": [{"charges": "0/-1", "above_valence_band_eV": null, "below_conduction_band_eV": null}, {"charges": "-1/-3", "above_valence_band_eV": null, "below_conduction_band_eV": null}], "formation_energy_with_fermi_level_at_valence_band_top_eV": {"0": 4.92, "-1": null, "-3": 7.69}, "formation_energy_with_fermi_level_in_mid_gap_eV": 0.99, "growth_for_these_energies": {"favours_the_defect": "most", "chemical_potentials_from_elements_at_0_K_eV": {"Zn": -2.21, "Ta": -8.13}, "in_equilibrium_with": ["O₂ gas at 1000 K and 1 bar", "solid Zn₃Ta₂O₈ from the Materials Project"]}, "opposite_growth": {"chemical_potentials_from_elements_at_0_K_eV": {"Zn": 0.0, "Ta": -2.2}, "in_equilibrium_with": ["elemental Zn", "solid Ta₂O₅ (structure by analogy)"], "adds_to_formation_energy_eV": 3.72}, "unpaired_electrons": {"0": 1, "-1": 0, "-3": 0}}, "structure": {"cell": {"a": 4.739, "c": 9.188}, "sites": [["Zn", "2a", 0, 0, 0], ["Ta", "4e", 0, 0, 0.332], ["O", "4f", 0.3109, 0.3109, 0], ["O", "8j", 0.2957, 0.2957, 0.323]], "relaxed_in": "r²SCAN", "starting_structure": "a calculated one from the Materials Cloud three-dimensional crystals database, as copied in the data set Massive Atomic Diversity"}, "ground_state": {"method": "r²SCAN", "program": "our DFT code", "energy_above_hull_meV_per_atom": 7, "magnetic_order": "none"}, "notes_on_the_results": {"notes": ["Aligned by the mean electrostatic potential, HSE06's valence-band top lies 0.72 eV below r²SCAN's, and its conduction-band bottom 0.33 eV above r²SCAN's, whose gap is 3.42 eV with the supercell's settings. These values leave out spin–orbit coupling, which narrows the ground state's gap by 0.02 eV. Unless it is said below, a deep level stays put while those edges move, so its depth changes by that edge's shift.", "At a charge of −3, it has 6 O at 2.03 to 2.17 Å, where Ta had 6 O at 1.99 Å. At a charge of 0, with one unpaired electron and 71% of the atoms' spin on two O, it has 5 O at 1.89 to 2.23 Å, where Ta had 6 O at 1.99 Å (of which 1 O is now 2.34 Å away), and lies 0.4 Å off the site, and one O atom has moved 1.1 Å off its site.", "The following capture's numbers are only for information, and aren't settled, since the energy of one of its two charges isn't. At a charge of 0 the defect can capture an electron from the conduction-band bottom, which frees 3.33 eV. The atoms then move, by 3.5 amu^½ Å in mass-weighted distance, and give 1.20 eV to phonons, so the emission peaks at 2.12 eV. Of that relaxation, 0.37 eV is the correction for the cell's size, mostly for the ions' polarisation beyond it. The motion and its forces are only those within the cell. By the forces that set off that motion, the phonons' mean energy is 74 meV, and so the Huang–Rhys factor is 16. That makes the band 0.70 eV wide at half its height in the cold, and 0.74 eV at 300 K. The two states' parabolas cross 0.94 eV up, which is the classical barrier to capture without light. Any error in HSE06's gap passes into these energies. This capture is at the level (0/−1), 1.14 eV above the valence-band top and 3.33 eV below the conduction-band bottom. That isn't among the levels above, since the state at a charge of −1 misses being stable by 0.22 eV where it comes nearest. In that state, it has 6 O at 1.93 to 2.29 Å, where Ta had 6 O at 1.99 Å, and lies 0.4 Å off the site, and one O atom has moved 1.0 Å off its site.", "At a charge of +1, r²SCAN's own state would be stable. It is left out, since this method can't put a further hole's energy on the same footing as the trapped first one's, so the defect may well turn positive.", "These further numbers aren't settled. A state at a charge of +1 isn't counted, since this method can't put a further, loosely held hole on the same footing as the trapped first one. If it is counted, then by r²SCAN's own states, at +1, 0, −1 and −3, without the trapped one, (+1/0) lies 0.46 eV above the valence-band top.", "The closed shell at a charge of −1 came out unstable beside a stable open one, from whose structure it wasn't started. So a lower form or spin of it may have been missed, and its energy and levels aren't settled.", "These numbers aren't settled, and are only for information. The charges that came out stable are 0 and −3. With the Fermi level at the valence-band top, the formation energy came out at 6.07 eV at a charge of −1. Counted from the valence-band top, the runs put the level (0/−3) at 0.92 eV.", "With the Fermi level at the valence-band top, the formation energy is 6.85 eV at a charge of −2. By these runs that charge is never stable.", "O₂ is taken as no richer than at 1000 K and 1 bar, and all else is at 0 K. With the Fermi level less than 1.91 eV below the conduction-band bottom its energy is below zero, so it would form until it had pushed the Fermi level back.", "The remaining notes are on the crystal's structure and ground state.", "The crystal lies 7 meV per atom above another structure of this formula, a measured one (COD 2002311) in space group Pbcn."]}, "run_times": {"this_property": ["Our DFT code, r²SCAN single point (18 atoms, 75 k-points): 10 s on 4 vCPUs (AMD EPYC).", "Our DFT code, HSE06 single point with band energies (18 atoms, 32 k-points, bands at 1 k-point): 25 s on 16 vCPUs (AMD EPYC).", "Our DFT code, r²SCAN single point with band energies (18 atoms, 108 k-points, bands at 4 k-points): 9 s on 4 vCPUs (AMD EPYC).", "Our DFT code, r²SCAN DFPT Γ-point phonons, permittivity and Born charges with their ground state (18 atoms, 75 k-points, further k-points of its own for the field's response): 22 s on 16 vCPUs (AMD EPYC).", "pydefect, finite-size charge corrections, 25 runs: 2 to 6 s each on 4 vCPUs, summing to 76 s.", "Its runs, timed or not, include those on the perfect crystal, and any on an element, but not those behind its hull of competing phases."]}}